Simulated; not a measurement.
{"formula": "CuCr3O8", "space_group": "C2/m", "property": "dielectric response", "method": {"name": "r²SCAN+U (U = 1 eV on Cr) finite displacements for the vibrations and the Born charges, by forces and Berry phases, and PBEsol+U (U = 2.8 eV on Cr) perturbation theory for the electronic permittivity, at 0 K, in its magnetic order", "program": "dft", "known_error": "In our tests on magnetic insulators, nearly all with a U, PBEsol's electronic permittivity on its own structures was typically 17% above the measured one (17 crystals, whose mean errors ran from 5 to 40%), and in CrN, where it stood in as it does here, both permittivities were about 35% above those of one measured film."}, "notes": ["The indices and the reflectance, at normal incidence, hold well below the gap and above the vibrations, and the polarisability is by Clausius and Mossotti's relation. A single permittivity is a mean over directions, and the single index and the reflectance follow from the mean electronic permittivity. The principal indices are listed lowest first, and the birefringence is their spread.", "Tensors have x along a and y in the plane of a and b, and a Born tensor is that of the atom at its site's listed position, with a row for each direction of the field. An element's sites are numbered in the structure's order.", "The listed frequencies are harmonic, at Γ and transverse, with each degenerate set given once. Stability away from Γ wasn't calculated.", "The remaining notes are on the crystal's structure and ground state.", "r²SCAN binds monovalent Cu in oxides too weakly against divalent Cu and the metal, by about 0.1 eV for each Cu atom in our test against measurement. So it makes Cu₂O unstable against CuO and Cu, though the real one is stable.", "In our tests on oxides, the gap in r²SCAN with a U missed measured ones by 0.5 eV on average, and was about as often too wide as too narrow.", "r²SCAN+U can choose the wrong magnetic order, or give one to a crystal that really has none."], "caution": "Some of these results are doubtful; see the notes after them.", "structure": {"cell": {"a": 8.155, "b": 5.496, "c": 6.291, "beta": 92.81}, "sites": [["Cu", "2a", 0, 0, 0], ["Cr", "2c", 0, 0, 0.5], ["Cr", "4i", 0.3535, 0, 0.2625], ["O", "4i", 0.2377, 0, 0.0469], ["O", "4i", 0.2351, 0, 0.4656], ["O", "8j", 0.0294, 0.2446, 0.7308]], "relaxed_in": "r²SCAN+U (U = 1 eV on Cr)", "starting_structure": "a calculated one from the Alexandria database"}, "values": {"static_permittivity": 16.8, "electronic_permittivity": 10.9, "ionic_permittivity": 5.85, "refractive_index": 3.3, "principal_refractive_indices": [2.851, 3.235, 3.76], "birefringence": 0.909, "reflectance_below_the_gap": 0.286, "electronic_polarisability_Å3_per_formula_unit": 25.8, "static_permittivity_tensor": [[17.9, 0, 5.3], [0, 17.2, 0], [5.3, 0, 15.1]], "electronic_permittivity_tensor": [[13.0, 0, 2.38], [0, 10.5, 0], [2.38, 0, 9.3]], "born_charges_e": [{"site": "Cu", "mean": 0.19, "tensor": [[-1.07, 0, -1.37], [0, 1.29, 0], [-1.52, 0, 0.36]]}, {"site": "Cr1", "mean": 4.16, "tensor": [[2.17, 0, 4.1], [0, 4.91, 0], [-2.17, 0, 5.4]]}, {"site": "Cr2", "mean": 3.98, "tensor": [[3.76, 0, 1.6], [0, 4.73, 0], [-0.6, 0, 3.46]]}, {"site": "O1", "mean": -0.06, "tensor": [[0.23, 0, 0.18], [0, -0.34, 0], [0.54, 0, -0.08]]}, {"site": "O2", "mean": -1.57, "tensor": [[-0.72, 0, -0.99], [0, -0.46, 0], [3.01, 0, -3.52]]}, {"site": "O3", "mean": -2.26, "tensor": [[-1.91, -3.0, -1.08], [-1.63, -3.51, -0.76], [-0.55, -1.67, -1.37]]}], "infrared_active_frequencies_cm-1": [100, 149, 162, 209, 247, 254, 279, 298, 369, 369, 399, 417, 427, 462, 746, 757, 841, 939], "permittivity_that_each_adds": [0.34, 0.1, 0.13, 0.04, 0.0, 0.61, 0.14, 0.61, 0.0, 0.2, 0.06, 0.41, 0.4, 0.55, 1.0, 0.85, 0.33, 0.09], "other_optical_frequencies_cm-1": [125, 155, 179, 210, 268, 345, 364, 399, 404, 414, 448, 765, 801, 906, 949], "highest_polar_longitudinal_frequency_cm-1": 960}, "ground_state": {"method": "r²SCAN+U", "program": "dft", "energy_above_hull_meV_per_atom": 41, "magnetic_order": "ferromagnetic"}, "notes_on_the_results": {"notes": ["Perturbation theory here doesn't take r²SCAN with spin, so the electronic permittivity is PBEsol+U's, on the same structure. HSE06 gave no electronic permittivity. The electrons, or their response, did not reach self-consistency. So PBEsol stood in for HSE06, with a U of 2.8 eV on Cr. In our tests PBEsol+U's value was 8 to 34% above HSE06's in seven magnets, and 81% in one with a narrow gap, so it doesn't compare well with another crystal's in HSE06.", "Of the 5.85 that the ions add to the mean permittivity, 1.00 comes from the vibration at 746 cm⁻¹ (kinetic energy 97% O), 0.85 from that at 757 cm⁻¹ (62% O and 37% Cr) and 0.61 from that at 298 cm⁻¹ (57% Cr and 42% O). The lowest vibration that adds 0.1 or more is at 100 cm⁻¹ (80% Cu and 12% Cr), and adds 0.34. The polar vibrations' mean frequency, weighted by what each adds and taken over inverse squares, is 278 cm⁻¹.", "The lowest optical vibration's kinetic energy is 80% Cu and 12% Cr, and the highest one's 69% O and 31% Cr.", "With so narrow a gap the electronic permittivity can be far off.", "The structure's symmetry forbids piezoelectricity.", "For comparison, the crystal was relaxed again and calculated wholly in PBEsol, with a U of 2.8 eV on Cr. Its volume there is 0.2% smaller. Its gap on the k-mesh is then 0.37 eV. That gives a mean electronic permittivity of 11.24 and a static one of 15.8, with the lowest vibration at 94 cm⁻¹. That relaxation, and any run in PBEsol with phonons or Berry phases, count in this record's times, but not in its values."]}, "run_times": {"this_property": ["r²SCAN+U finite-difference Γ-point phonons with their ground state (12 atoms, 288 k-points, spin-polarised): 10 min on 16 vCPUs (Intel Xeon).", "r²SCAN+U single point with Berry-phase polarisation, 23 runs (12 atoms, 384 k-points, spin-polarised): 14 to 87 s each on 16 vCPUs, summing to 16 min.", "HSE06 single point (12 atoms, 60 k-points, spin-polarised): 7.0 min on 16 vCPUs (Intel Xeon).", "HSE06 DFPT permittivity and Born charges with their ground state, stopped by an error, 2 runs (12 atoms, 60 k-points, spin-polarised): 4.6 to 5.6 min each on 32 vCPUs.", "PBEsol+U single point, 12 runs (12 atoms, spin-polarised): from 6 s (75 k-points) to 36 s (288 k-points) on 4 vCPUs, summing to 2.7 min.", "PBEsol+U single point (12 atoms, 360 k-points, spin-polarised): 14 s on 16 vCPUs (AMD EPYC).", "PBEsol+U search for the lowest filling of the orbitals, 3 runs (12 atoms, 18 k-points, spin-polarised, light settings): 4 to 45 s each on 4 vCPUs, summing to 56 s.", "PBEsol+U single point with band energies, 6 runs (12 atoms, 288 k-points, spin-polarised): from 10 s (bands at 41 k-points) to 21 s (bands at 271 k-points) on 16 vCPUs, summing to 90 s.", "PBEsol+U DFPT permittivity and Born charges with their ground state (12 atoms, 288 k-points, further k-points of its own for the field's response, spin-polarised): 82 s on 16 vCPUs (Intel Xeon).", "PBEsol+U relaxation (12 atoms, 144 k-points, spin-polarised, 6 steps): 13 s on 16 vCPUs (AMD EPYC).", "PBEsol+U DFPT Γ-point phonons, permittivity and Born charges with their ground state (12 atoms, 288 k-points, further k-points of its own for the field's response, spin-polarised): 2.6 min on 16 vCPUs (Intel Xeon).", "Together these used 16 vCPU-hours."]}}